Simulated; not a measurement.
{"formula": "InGaS3", "space_group": "P6_1", "property": "lattice thermal conductivity", "of": {"temperature_K": 300}, "method": {"name": "the phonons' Boltzmann equation with three-phonon, four-phonon and isotope scattering, and wave-like tunnelling between branches, on forces from r²SCAN", "program": "The DFT code, phono3py 4.13 and FourPhonon 1.3, with our own scripts for the force constants", "known_error": "In our test of r²SCAN near 300 K on 44 crystals that are bonded in three dimensions, it lay typically 13% above single crystals' measured values and 50% above polycrystals', and one in ten was off by a factor of 2."}, "notes": ["The crystal is taken as perfectly ordered, and any mixing of its elements on one kind of site, as in a solid solution, would usually lower the conductivity, and greatly if their masses differ widely.", "The conductivity is a mean over directions, for the perfect lattice as it is at 0 K, whether or not that survives to this temperature.", "The force constants were fitted to the forces in 48 randomly displaced supercells, with Born charges found by perturbation theory with r²SCAN.", "The strongest bonds set the cubic forces' share, which says little of a loosely held atom.", "The carriers' medians are weighted by the heat that each mode carries, and that of the free path needn't be the product of the other two. These medians follow whichever modes still carry the heat, so more scattering can raise them.", "Branches are counted from the lowest at each wavevector.", "The phonons' mesh has 147 wavevectors, and a listed mode's share of the heat is that of all its equivalent wavevectors together. The modes nearest Γ also stand for the longer waves that the mesh misses, so their shares, and those of the lowest frequencies, depend on the mesh.", "Tunnelling between branches is in the conductivity, and is left out of the shares of the heat and of the medians.", "An element's sites are numbered in the order in which the structure lists them.", "Wavevectors q are in the reciprocal axes of the conventional cell.", "The remaining notes are on the crystal's structure and ground state.", "The gap in r²SCAN is typically 20 to 30% too narrow, by our tests."], "values": {"conductivity_W_per_m_K": 3.5, "conductivity_by_axis_W_per_m_K": {"a": 3.2, "b": 3.2, "c": 4.3}, "isotopically_pure_conductivity_W_per_m_K": 3.6, "conductivity_in_100_nm_grains_W_per_m_K": 1.6, "conductivity_by_axis_within_one_100_nm_grain_W_per_m_K": {"a": 1.4, "b": 1.4, "c": 1.8}, "frequency_below_which_heat_is_carried_in_100_nm_grains_cm-1": {"50%": 35, "90%": 82}, "percent_of_heat_by_the_lowest_three_branches_in_100_nm_grains": 59, "lattice_thermal_diffusivity_mm2_per_s": 2.3, "isochoric_heat_capacity_MJ_per_m3_K": 1.56, "heat_carriers": {"median_free_path_nm": 120, "median_speed_km_per_s": 2.0, "median_lifetime_ps": 57, "percent_of_heat_capacity_that_carries_half_the_heat": 0.42}, "frequency_below_which_heat_is_carried_cm-1": {"50%": 26, "90%": 50}, "percent_of_heat_by_frequency_cm-1": {"0 to 20": 30, "20 to 30": 29, "30 to 40": 24, "40 to 50": 7, "50 to 60": 3, "60 to 70": 2, "70 to 80": 1, "over 80": 4}, "percent_of_heat_by_branch": {"1": 33, "2": 28, "3": 15, "4": 7, "5": 8, "6": 1, "7 to 90": 8}, "modes_that_carry_the_most_heat": [{"branch": 2, "at": "q = (1/7, 0, 0)", "equivalent_wavevectors": 6, "frequency_cm-1": 19, "speed_km_per_s": 2.2, "lifetime_ps": 140, "percent_of_heat": 9.3}, {"branch": 1, "at": "q = (1/7, 0, 0)", "equivalent_wavevectors": 6, "frequency_cm-1": 16, "speed_km_per_s": 1.9, "lifetime_ps": 160, "percent_of_heat": 8.4}, {"branch": 1, "at": "q = (0, 0, 1/3)", "equivalent_wavevectors": 2, "frequency_cm-1": 15, "speed_km_per_s": 2.4, "lifetime_ps": 350, "percent_of_heat": 7.8}, {"branch": 3, "at": "q = (1/7, 0, 0)", "equivalent_wavevectors": 6, "frequency_cm-1": 28, "speed_km_per_s": 3.2, "lifetime_ps": 53, "percent_of_heat": 7.5}, {"branch": 2, "at": "q = (1/7, 0, 1/3)", "equivalent_wavevectors": 12, "frequency_cm-1": 22, "speed_km_per_s": 2.0, "lifetime_ps": 80, "percent_of_heat": 7.5}, {"branch": 5, "at": "q = (1/7, 0, 1/3)", "equivalent_wavevectors": 12, "frequency_cm-1": 39, "speed_km_per_s": 2.8, "lifetime_ps": 39, "percent_of_heat": 6.6}, {"branch": 1, "at": "q = (1/7, 0, 1/3)", "equivalent_wavevectors": 12, "frequency_cm-1": 21, "speed_km_per_s": 2.1, "lifetime_ps": 61, "percent_of_heat": 5.9}, {"branch": 2, "at": "q = (0, 0, 1/3)", "equivalent_wavevectors": 2, "frequency_cm-1": 15, "speed_km_per_s": 2.3, "lifetime_ps": 240, "percent_of_heat": 5.0}], "heat_capacity_weighted_anharmonic_linewidth_percent_of_frequency": 1.7, "cubic_forces_at_classical_thermal_displacements_percent_of_harmonic": 18, "four_phonon_percent_of_heat_carrying_phonons_scattering": 7, "tunnelling_percent_of_conductivity": 5}, "structure": {"cell": {"a": 6.777, "c": 18.056}, "sites": [["In", "6a", 0.003, 0.3323, 0], ["Ga", "6a", 0.0152, 0.3319, 0.6387], ["S", "6a", 0.0021, 0.7074, 0.011], ["S", "6a", 0.0295, 0.6596, 0.3523], ["S", "6a", 0.0399, 0.366, 0.1489]], "relaxed_in": "r²SCAN", "starting_structure": "a calculated one from the Materials Cloud three-dimensional crystals database, as copied in the data set Massive Atomic Diversity"}, "ground_state": {"method": "r²SCAN", "program": "dft", "energy_above_hull_meV_per_atom": 0, "magnetic_order": "none"}, "notes_on_the_results": {"notes": ["The conductivity would be 7% higher without four-phonon scattering, and unchanged in the relaxation-time approximation.", "Our own correction for the longest sound waves, which phono3py's mesh samples poorly, gives 23% of the conductivity.", "The grains' walls are taken to scatter every phonon. The conductivity in grains includes 0.19 W/(m K) of tunnelling, which was calculated again with the walls' scattering added to the modes' widths. The values by axis within one grain include tunnelling.", "Tunnelling isn't calculated again for the mean values without four-phonon scattering and with one isotope of each element, but is held at 0.19 W/(m K).", "By the fitted force constants, the lowest optical mode at Γ is 39 cm⁻¹, moving the atoms mostly perpendicular to c, with 43% of its kinetic energy on In, 35% on S (13% on S2 and 12% on S3) and 22% on Ga; and the lowest mode of the waves that double the cell, at A, is 22 cm⁻¹, moving the atoms mostly perpendicular to c, with 41% of its kinetic energy on In, 35% on S (12% on S2 and 12% on S3) and 24% on Ga. Under 40 cm⁻¹ the fit can be off by tens of cm⁻¹, and can hide a weak instability. A mode can be low because its atoms are heavy, so these shares needn't show which atom is held most loosely.", "A separate calculation of its harmonic spectrum, by frozen waves, found no imaginary mode at its own wavevectors."]}, "run_times": {"this_property": ["Drawing of randomly displaced supercells: 2 s on 4 vCPUs (Intel Xeon).", "r²SCAN single point, 52 runs: from 11 s (90 atoms, 3 k-points) to 78 s (150 atoms, 2×2×2 k-mesh) on 16 vCPUs, summing to 23 min.", "r²SCAN DFPT permittivity and Born charges with their ground state (30 atoms, 32 k-points, further k-points of its own for the field's response): 2.6 min on 4 vCPUs (Intel Xeon 6975P-C).", "phono3py and FourPhonon, phonon Boltzmann transport with three-phonon scattering and randomly sampled four-phonon processes, after a fit of force constants to given forces (30 atoms, 147 three-phonon q-points): 5.3 min on 16 vCPUs (AMD EPYC).", "Together these used 7.7 vCPU-hours."]}}